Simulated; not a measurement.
{"formula": "MgMn2O4", "space_group": "P2_1", "property": "effective masses", "method": {"name": "r²SCAN+U without spin–orbit coupling or phonons, as the bare bands' conductivity masses, averaged over each edge's carriers at 300 K", "program": "The DFT code and BoltzTraP2 26.3.1"}, "notes": ["A carrier's mass is the harmonic mean over directions.", "The distance to the next band is the least at one k-point, among the states within 0.1 eV of the edge.", "The moments are held in their order, which a real crystal may have lost at 300 K. Another order, even of nearly the same energy, can halve or double a heavy mass.", "These masses can depend strongly on the U, and with the same U two codes differed by a quarter in one of our tests. Real carriers in such a crystal may hop as small polarons, which are left out.", "The remaining notes are on the crystal's structure and ground state.", "In our tests on oxides, the gap in r²SCAN with a U missed measured ones by 0.5 eV on average, and was about as often too wide as too narrow.", "r²SCAN+U can choose the wrong magnetic order, or give one to a crystal that really has none."], "caution": "Some of these results are doubtful; see the notes after them.", "structure": {"cell": {"a": 3.041, "b": 9.287, "c": 5.068, "beta": 102.85}, "sites": [["Mg", "2a", 0.0197, 0, 0.1953], ["Mn", "2a", 0.2666, 0.155, 0.7317], ["Mn", "2a", 0.452, 0.7973, 0.722], ["O", "2a", 0.0115, 0.2159, 0.0234], ["O", "2a", 0.0838, 0.3373, 0.5509], ["O", "2a", 0.4267, 0.608, 0.5539], ["O", "2a", 0.4304, 0.9744, 0.9183]], "relaxed_in": "r²SCAN+U (U = 1.7 eV on Mn)", "starting_structure": "a calculated one from the Alexandria database"}, "values": {"electron_mass_mₑ": 1.7, "electron_masses_by_direction_mₑ": {"along b": 1.1, "at 25° from [101]": 1.2, "at 4° from [10−1]": 14}, "electron_density_of_states_mass_mₑ": 2.5, "effective_density_of_conduction_states_at_300_K_per_cm3": 1e+20, "distance_to_the_next_conduction_band_of_its_spin_eV": 0.34, "hole_mass_mₑ": 4.8, "hole_masses_by_direction_mₑ": {"at 11° from a": 2.4, "at 11° from the normal to the ab plane": 7.1, "along b": 17}, "hole_density_of_states_mass_mₑ": 8.7, "effective_density_of_valence_states_at_300_K_per_cm3": 6.4e+20, "distance_to_the_next_valence_band_of_its_spin_eV": 0.0}, "ground_state": {"method": "r²SCAN+U", "program": "dft", "energy_above_hull_meV_per_atom": 39, "magnetic_order": "antiferromagnetic"}, "notes_on_the_results": {"notes": ["The gap of these bands, 1.37 eV, is well under HSE06's, 2.76, but HSE06 can overstate the gaps of such compounds, so either may be the nearer.", "The magnetic cell is twice as large as the crystal's primitive cell. That folds the bands, so the next band can be the same one, brought from another wavevector.", "The remaining notes are on the crystal's structure and ground state.", "The crystal lies 39 meV per atom above another structure of this formula, a measured one (COD 1528844) in space group I4_1/amd."], "on_the_method": {"known_error": "We have no test on magnets or on bands as narrow as its holes', whose masses depend strongly on the functional and the U, and whose real carriers often hop as small polarons."}}, "run_times": {"this_property": ["r²SCAN+U single point with band energies, 6 runs (28 atoms, 144 k-points, spin-polarised): from 43 s (bands at 1 k-point) to 5.4 min (bands at 320 k-points) on 16 vCPUs (Intel Xeon), summing to 20 min.", "BoltzTraP2, band interpolation and Boltzmann transport (28 atoms, 8 bands, 568 irreducible k-points): 7 s on 4 vCPUs (AMD EPYC).", "Together these used 5.3 vCPU-hours."]}}